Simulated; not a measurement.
{"formula": "RbK2ZnH5", "space_group": "I4/mcm", "property": "refractive index and optical absorption", "method": {"name": "r²SCAN by independent particles, moved to HSE06's gap, without excitons, local fields, phonons or spin–orbit coupling", "program": "dft", "known_error": "In our tests on 54 crystals with direct gaps over 1.2 eV, it missed the refractive index measured below the gap by 3% on average, while Abbe numbers were about a quarter too high, and absorption near the edge was often only half the measured."}, "notes": ["Coordinates of k are in the reciprocal axes of the conventional cell.", "The remaining notes are on the crystal's structure and ground state.", "The gap in r²SCAN is typically 20 to 30% too narrow, by our tests."], "values": {"refractive_index_at_long_wavelengths": 1.68, "electronic_permittivity": 2.82, "refractive_index_at_589_nm": 1.72, "refractive_index_at_589_nm_by_polarisation": {"across c": 1.71, "along c": 1.73}, "birefringence_at_long_wavelengths": 0.02, "birefringence_at_589_nm": 0.022, "abbe_number": 24, "onset_of_direct_absorption_at_1_per_μm_eV": 4.56, "onset_above_band_gap_eV": 0.06, "onset_of_direct_absorption_at_10_per_μm_eV": 5.5, "direct_absorption_at_589_nm_per_μm": 0, "efficiency_of_an_ideal_solar_cell_0.5_μm_thick_by_direct_absorption_percent": 0.0}, "structure": {"cell": {"a": 7.545, "c": 11.351}, "sites": [["Rb", "4a", 0, 0, 0.25], ["K", "8h", 0.1785, 0.6785, 0], ["Zn", "4b", 0, 0.5, 0.25], ["H", "4c", 0, 0, 0], ["H", "16l", 0.1232, 0.6232, 0.3375]], "relaxed_in": "r²SCAN", "starting_structure": "a calculated one from the Alexandria database"}, "ground_state": {"method": "r²SCAN", "program": "dft", "energy_above_hull_meV_per_atom": 0, "magnetic_order": "none"}, "notes_on_the_results": {"notes": ["Every transition is moved up by 0.62 eV, which makes the least direct gap 4.55 eV, as in HSE06. The band gap in HSE06 is 4.50 eV, and without phonons nothing is absorbed between the two.", "The transition across r²SCAN's least direct gap, at a point near k = (0.2, 0, 0), is weak: its Kane energy 2|p|²/m is 0.50 eV, as a mean over polarisations (0.76 across c and 0.00 along c). The first transition at that point whose mean Kane energy is 1 eV or more lies 0.78 eV higher.", "Some polarisation reaches 1 per μm at 4.55 eV, and at 5.12 eV all of them do, a spread of 0.56 eV. By axis, it is first reached at 4.55 eV across c and 5.12 eV along c.", "Up to 12 eV, the mean ε₂, smoothed by 0.1 eV, has a peak of 5.2 at 6.7 eV.", "The onsets share the error of HSE06's gap. In our tests on crystals other than halides to which it gave 4 to 6 eV, HSE06 missed 14 measured band gaps by 0.4 eV on average, nearly always too narrow, and 28 edges of absorption by as much, either way."]}, "run_times": {"this_property": ["HSE06 single point with band energies (18 atoms, 16 k-points, bands at 4 k-points): 14 s on 16 vCPUs (Intel Xeon).", "r²SCAN single point with independent-particle optics (18 atoms, 75 k-points, 109 bands, k·p interpolation between the k-points): 30 s on 4 vCPUs (Intel Xeon).", "r²SCAN single point with independent-particle optics (18 atoms, 75 k-points, 1 k-point for the optics, 35 empty bands): 22 s on 4 vCPUs (Intel Xeon).", "Together these used 7.2 vCPU-minutes."]}}